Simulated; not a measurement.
{"formula": "YRh2Bi", "space_group": "P4/mmm", "property": "magnetic moments under pressure", "method": {"name": "r²SCAN, from cells of slightly less and more volume with the shape and atoms relaxed, at 0 K", "program": "dft", "known_error": "In our tests of r²SCAN on three strongly magnetic metals, the net moment's fall with pressure was within 12% of the measured one in two of them, but three times too small in YFe₂, and in 29 crystals whose d ln m/d ln V was 1 or more, another meta-GGA found no magnetic order in half, and typically differed by a factor of two in the rest."}, "notes": ["The values leave out spin–orbit coupling."], "caution": "Some of these results are doubtful; see the notes after them.", "structure": {"cell": {"a": 4.561, "c": 3.711}, "sites": [["Y", "1a", 0, 0, 0], ["Rh", "2e", 0, 0.5, 0.5], ["Bi", "1c", 0.5, 0.5, 0]], "relaxed_in": "r²SCAN", "starting_structure": "a calculated one from the Alexandria database"}, "values": {"log_moment_slope_with_log_volume": 4.62, "hydrostatic_bulk_modulus_GPa": 126}, "ground_state": {"method": "r²SCAN", "program": "dft", "energy_above_hull_meV_per_atom": 104, "magnetic_order": "ferromagnetic", "kind_of_order_is_decided_in_this_method": false}, "notes_on_the_results": {"notes": ["With 2% less and more volume (steps of 0.02 in ln V), and the shape and atoms relaxed, in the same magnetic order, the pressure changes by +2.65 and −2.41 GPa, which is a bulk modulus of 126 GPa. Each 1% of volume changes a by 0.35% and c by 0.29%.", "The integral of the spin density's size, which is 0.17 μB per atom, changes by −10.37% when squeezed and by +8.11% when stretched, so d ln m/d ln V is 4.62. The net moment changes by −0.047 and +0.035 μB per formula unit.", "Its elastic constants didn't settle whether the structure is mechanically stable, and these results are for it with its symmetry kept.", "The remaining notes are on the crystal's structure and ground state.", "The magnetic order is undecided, since the lowest states are too close to rank with confidence. DFT often gives a metal weak moments that the real one lacks, so this one's may not be real."]}, "run_times": {"this_property": ["r²SCAN relaxation in a fixed cell, 7 runs (4 atoms, 2,816 k-points, spin-polarised, 1 step): 6 to 18 s each on 16 vCPUs, summing to 1.8 min."]}}